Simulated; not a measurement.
{"formula": "Sr2MgAu4Al3", "space_group": "P-4m2", "property": "plasma frequency and Fermi velocity", "method": {"name": "r²SCAN", "program": "The DFT code and BoltzTraP2 26.3.1", "known_error": "In our tests on 28 metals, its plasma frequencies missed the measured ones by 13% in the median and were mostly too high, most of all in the magnets Fe and FeSn, at 1.7 and 2.6 times the measured."}, "notes": ["BoltzTraP2 interpolated the bands from 1507 irreducible k-points. The sums over the Fermi surface are at 300 K, without spin–orbit coupling. The plasma frequency is Drude's, unscreened. All electrons are taken to have one mean free path λ, which isn't calculated. Correlations that make electrons heavier are left out."], "structure": {"cell": {"a": 4.567, "c": 10.482}, "sites": [["Sr", "2g", 0, 0.5, 0.2577], ["Mg", "1a", 0, 0, 0], ["Au", "1c", 0.5, 0.5, 0.5], ["Au", "1d", 0, 0, 0.5], ["Au", "2g", 0, 0.5, 0.8645], ["Al", "1b", 0.5, 0.5, 0], ["Al", "2g", 0, 0.5, 0.6205]], "relaxed_in": "r²SCAN", "starting_structure": "a calculated one from the Alexandria database"}, "values": {"plasma_frequency_eV": 4.68, "rms_fermi_velocity_1e5_m_per_s": 5.87, "resistivity_times_mean_free_path_1e-16_ohm_m2": 14.2, "lowest_plasma_frequency_eV": 3.83, "highest_plasma_frequency_eV": 5.05, "resistivity_times_mean_free_path_along_best_axis_1e-16_ohm_m2": 11.9, "resistivity_times_mean_free_path_along_worst_axis_1e-16_ohm_m2": 22.9}, "ground_state": {"method": "r²SCAN", "program": "dft", "energy_above_hull_meV_per_atom": 12, "magnetic_order": "none"}, "notes_on_the_results": {"notes": ["The plasma frequency is 5.05 eV in the ab plane and 3.83 along c, with a root mean square of 4.68. On their own k-mesh, these sums have 0.53 states per eV and atom at the Fermi level.", "The resistivity times λ is 11.9 × 10⁻¹⁶ Ω m² in the ab plane and 22.9 along c, with a harmonic mean of 14.2."]}, "run_times": {"this_property": ["r²SCAN single point with band energies (10 atoms, 196 k-points, bands at 42 k-points): 33 s on 4 vCPUs (AMD EPYC).", "r²SCAN single point with band energies, 9 runs (10 atoms, 196 k-points): from 10 s (bands at 234 k-points) to 28 s (bands at 753 k-points) on 16 vCPUs (AMD EPYC), summing to 2.9 min.", "BoltzTraP2, band interpolation and Boltzmann transport, 5 runs (10 atoms, 8 bands): from 7 s (234 irreducible k-points) to 22 s (1,507 irreducible k-points) on 4 vCPUs (AMD EPYC), summing to 58 s.", "Together these used 52 vCPU-minutes."]}}